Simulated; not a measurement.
{"subject": "A step of wet etching: the Si–H bond of Si(OH)–H on an edge of a ten-atom cage cut from silicon and capped with H, as on a (100) face, attacked in water by ClO⁻, as an oxidant, with 3 further water molecules", "context": "The cluster is a free molecule that stands for one site of silicon, with no lattice to hold it. The etchant is met in alkaline hypochlorite. Clusters and etchants are crossed systematically, so this needn't be a workable etch, and one step's rate isn't a film's etch rate.", "cluster_smiles": "O[Si:1]1([H:2])[SiH]2[SiH2][SiH]3[SiH2][SiH]([SiH2]2)[SiH2][SiH]1[SiH2]3", "etchant_smiles": "[O-:3][Cl:4]", "numbered_atoms": "1 is the centre, 2 leaves it, and 3 or an atom like it attacks, and parts from 4. Protons on N, O, S and halogens are free to move, so the names are of the starting forms.", "total_charge": -1, "method": {"search": "A learned potential (OrbMol-v2), with a correction for the solvent that we fitted to DFT, searched at random for the complexes, intermediates and saddles, with protons passing directly or by way of the other molecules. It kept only paths on which the named etchant breaks the named bond, though a water may bind the centre too, and which leave the cluster's other bonds whole. So an attack by another of the molecules, on another bond or on a capping group may be faster. Most of that search ran on a quicker network that we taught to copy the potential, which then refined the lowest. All structures are closed shells, so no path by way of radicals, or of the solid's own electrons and holes, was searched.", "structures_and_vibrations": "B3LYP-D4 in PySCF, in a C-PCM continuum of water with SMD's radii (but at least 2 Å for metals), then converged the lowest candidates, followed each saddle downhill to both its ends by relaxations in short steps, and gave the vibrations, by differences of its forces. Its basis is def2-SVP on H to F, and def2-TZVP on heavier atoms without the main groups' f functions, with diffuse functions on N, chalcogens and halogens. Every structure, vibration and energy here is from DFT or beyond. ", "energies": "Final energies are single points by PySCF, in the def2-TZVPD basis with density fitting, in SMD's continuum of water at 25 °C, with SMD18's radii for Br and I and at least 2 Å for each metal. Elements past Kr have def2's scalar-relativistic core potentials, and there is no other relativity, no spin–orbit coupling and no counterpoise correction. The second continuum is C-PCM, with 1.2 times the van der Waals radii (1.32 Å for H, and at least 2.4 Å for metals) and no surface tensions. The values in a vacuum are on the same structures. There most ions with two or more negative charges don't bind their last electrons, which only the basis holds in. CCSD(T) is a composite estimate of its basis limit in a vacuum, with ωB97M-V's solvation energy added: Hartree–Fock in quadruple zeta, MP2's correlation extrapolated from triple and quadruple zeta (both by PySCF), and Psi4's DLPNO-CCSD(T) less its local MP2 in triple zeta, with its normal cut-offs, but for a tight one on pairs and looser ones on triples. The bases are jun-cc-pV(n+d)Z for H, B to F and Al to Cl, cc-pwCVnZ for the d block, and aug-cc-pwCVnZ less its highest diffuse shell for the heavier p block, with core potentials from Cu on. The d block's outer cores and the heavier p block's d shells are correlated, and other cores are frozen. On 14 small reactions of ours, the local approximation was 0.014 eV (0.6% of their mean size) from canonical CCSD(T) on average, and at most 0.04 eV (3%), and bound every complex a little too weakly.", "charges_and_bond_orders": "Charges, Wiberg's bond orders (both in intrinsic atomic orbitals) and frontier levels are ωB97M-V's in SMD. Atoms are numbered by their lines in that point's own structure, and angles are in degrees.", "free_energies": "A free energy adds to each method's energy the zero-point and thermal terms of a rigid rotor and harmonic oscillator, with Grimme's free-rotor entropy for soft modes, at 1 mol/L. Each state is the lowest arrangement that was found for it, with no symmetry number or entropy of conformers, so values are for one bond. Changes of conformer and of hydrogen bonds, the moves of protons away from an intermediate's centre or within the reactants' and products' complexes, and a metal's uptake of water are all taken to be fast.", "barriers_and_rates": "The barrier is the largest rise in free energy along the path, from the separate reactants, their complex, or any intermediate that is reached before that rise's top. B3LYP-D4, with estimated thermal terms, judges which minima off the path are so reached. But where such a minimum seemed deep enough to raise the barrier, and its way in lay within about 30 kJ/mol of that top, ωB97M-V at 25 °C settles it for all methods. Every method's barrier is along the path that is lowest by ωB97M-V, which needn't be its own lowest. Rates are Eyring's, with no tunnelling or recrossing. The continuum is that of pure water at 25 °C at every temperature, which is a rough stand-in for a hot or concentrated bath, and its own entropy is counted in the energy. Bringing molecules together costs a gas's entropy here, so a barrier from the separate reactants probably grows too fast with temperature, by roughly 15 kJ/mol in 100 K, and these rates give no reliable activation energy."}, "known_errors": "These calculations missed their check against measurements, in every method. On 31 measured rates of molecules in water, ωB97M-V's barriers are 13 kJ/mol (17%) off on average, which is over a hundredfold in rate. It orders 49 of 53 clearly different pairs of molecules' rates rightly, but its differences are about as far off as the measured ones are large. Against 19 etch rates of Si, Ge and their compounds, each taken as one site's barrier, it's 27 kJ/mol (30%) off, and orders only 16 of 21 clear pairs rightly, so it doesn't predict selectivities. Its 22 activation energies are 30 kJ/mol (51%) too low on average. No molecule tested an oxidation, fluoride's attack on Si, or any bond of Si or Ge but Si–O, and nothing tested HfO₂, ZrO₂, a low-k film or any III–V compound but AlN. For Si–Si and Si–H bonds, ωB97M-V's barriers are 4 kJ/mol (5%) off on average against five etch rates of silicon, in baths with no oxidant. The products' complex is the lowest oxidised form that was found, which may lie further steps beyond the last saddle. The search sought only the transfer of the oxidant's O, and not of its Cl, which may be much faster. In our own tests, three new searches in place of the one, with an earlier and less thorough way of following them up, moved 102 barriers by 4 kJ/mol (6%) on average, 13 of them by over 10, and by at most 26. Converging and vibrating the structures again in a triple-zeta basis on every atom moved 21 smaller cases' barriers by 1.2 kJ/mol (1.4%) on average, and by at most 4. The forces leave out the grid's response. Adding it, on a finer grid, moved 34 structures' free energies by 0.3 kJ/mol on average (0.4% of a typical barrier), and by at most 3.", "separate_reactants": {"about": "The zero of every level is the cluster alone at 1 mol/L, and the etchant together with its waters at 1 mol/L, each in the continuum.", "cluster": {"centre": "Si2", "centre's_charge": 0.74, "centre's_neighbours": [{"atoms": "Si2–H13", "group": "H, which leaves", "length_ang": 1.492, "bond_order": 0.9, "charge": -0.15}, {"atoms": "Si2–O1", "group": "OH", "length_ang": 1.675, "bond_order": 0.75, "charge": -0.9, "hydrogen_bonds_accepted": 0, "angle_from_the_leaving_atom": 110}, {"atoms": "Si2–Si3", "group": "SiH(Si)(Si)", "length_ang": 2.344, "bond_order": 0.97, "charge": 0.01, "angle_from_the_leaving_atom": 110}, {"atoms": "Si2–Si10", "group": "SiH(Si)(Si)", "length_ang": 2.351, "bond_order": 0.94, "charge": -0.02, "angle_from_the_leaving_atom": 109}], "highest_filled_eV": -9.195, "lowest_empty_eV": 0.374}, "etchant_with_its_waters": {"molecules": "OCl⁻ + 3 H₂O", "highest_filled_eV": -9.177, "imaginary_modes_counted_as_real_per_cm": ["35i"]}}, "mechanism": "oxidation in several steps", "lowest_path_found": [{"point": "the reactants' complex", "molecules": "Si₁₀H₁₆O + OCl⁻ + 3 H₂O", "free_energy_at_25_C_kJ_per_mol": {"ωB97M-V": 16.3, "PBE0-D3(BJ)": 14.4, "r²SCAN-D4": 10.3, "LC-ωPBE-D3(BJ)": 19.0, "ωB97M-V in C-PCM": 17.9}, "energy_without_thermal_terms_by_ωB97M-V_kJ_per_mol": -54.4, "centre": "Si2", "centre's_charge": 0.74, "centre's_neighbours": [{"atoms": "Si2–H3", "group": "H, which leaves", "length_ang": 1.489, "bond_order": 0.92, "charge": -0.14}, {"atoms": "Si2–O1", "group": "OH", "length_ang": 1.657, "bond_order": 0.78, "charge": -0.91, "hydrogen_bonds_accepted": 1, "angle_from_the_leaving_atom": 106}, {"atoms": "Si2–Si4", "group": "SiH(Si)(Si)", "length_ang": 2.354, "bond_order": 0.94, "charge": -0.01, "angle_from_the_leaving_atom": 109}, {"atoms": "Si2–Si11", "group": "SiH(Si)(Si)", "length_ang": 2.353, "bond_order": 0.94, "charge": -0.03, "angle_from_the_leaving_atom": 109}]}, {"point": "saddle 1", "what": "Between the two ends of its descents, Si2–O13 forms.", "unstable_mode_per_cm": "74i", "that_mode_mostly_changes": ["Si2–O13"], "free_energy_at_25_C_kJ_per_mol": {"ωB97M-V": 26.0, "PBE0-D3(BJ)": 37.9, "r²SCAN-D4": 30.9, "LC-ωPBE-D3(BJ)": 35.6, "ωB97M-V in C-PCM": 27.6}, "energy_without_thermal_terms_by_ωB97M-V_kJ_per_mol": -47.8, "centre": "Si2", "centre's_charge": 0.78, "centre's_neighbours": [{"atoms": "Si2–H3", "group": "H, which leaves", "length_ang": 1.484, "bond_order": 0.9, "charge": -0.16}, {"atoms": "Si2–O1", "group": "OH", "length_ang": 1.762, "bond_order": 0.58, "charge": -0.95, "hydrogen_bonds_accepted": 0, "angle_from_the_leaving_atom": 90}, {"atoms": "Si2–Si4", "group": "SiH(Si)(Si)", "length_ang": 2.362, "bond_order": 0.92, "charge": -0.01, "angle_from_the_leaving_atom": 122}, {"atoms": "Si2–Si11", "group": "SiH(Si)(Si)", "length_ang": 2.371, "bond_order": 0.9, "charge": -0.02, "angle_from_the_leaving_atom": 126}, {"atoms": "Si2–O13", "group": "O(Cl)", "length_ang": 2.068, "bond_order": 0.32, "charge": -0.72, "hydrogen_bonds_accepted": 1, "angle_from_the_leaving_atom": 82}]}, {"point": "intermediate 1", "what": "an adduct", "molecules": "Si₁₀H₁₆O₂Cl⁻ + 3 H₂O", "free_energy_at_25_C_kJ_per_mol": {"ωB97M-V": 22.4, "PBE0-D3(BJ)": 33.8, "r²SCAN-D4": 26.4, "LC-ωPBE-D3(BJ)": 33.0, "ωB97M-V in C-PCM": 16.9}, "energy_without_thermal_terms_by_ωB97M-V_kJ_per_mol": -54.0, "centre": "Si2", "centre's_charge": 0.76, "centre's_neighbours": [{"atoms": "Si2–H3", "group": "H, which leaves", "length_ang": 1.493, "bond_order": 0.89, "charge": -0.17}, {"atoms": "Si2–O1", "group": "OH", "length_ang": 1.795, "bond_order": 0.53, "charge": -0.9, "hydrogen_bonds_accepted": 1, "angle_from_the_leaving_atom": 93}, {"atoms": "Si2–Si4", "group": "SiH(Si)(Si)", "length_ang": 2.379, "bond_order": 0.89, "charge": -0.01, "angle_from_the_leaving_atom": 131}, {"atoms": "Si2–Si11", "group": "SiH(Si)(Si)", "length_ang": 2.362, "bond_order": 0.93, "charge": -0.0, "angle_from_the_leaving_atom": 117}, {"atoms": "Si2–O13", "group": "O(Cl)", "length_ang": 1.944, "bond_order": 0.4, "charge": -0.71, "hydrogen_bonds_accepted": 1, "angle_from_the_leaving_atom": 86}]}, {"point": "saddle 2", "what": "Between the two ends of its descents, H3–O13 forms, Si2–H3 breaks and O13–Cl14 breaks.", "unstable_mode_per_cm": "399i", "that_mode_mostly_changes": ["H3–O13", "O13–Cl14"], "free_energy_at_25_C_kJ_per_mol": {"ωB97M-V": 65.4, "PBE0-D3(BJ)": 50.2, "r²SCAN-D4": 20.2, "LC-ωPBE-D3(BJ)": 91.9, "ωB97M-V in C-PCM": 66.5}, "energy_without_thermal_terms_by_ωB97M-V_kJ_per_mol": 4.9, "centre": "Si2", "centre's_charge": 0.94, "centre's_neighbours": [{"atoms": "Si2–H3", "group": "H, which leaves", "length_ang": 1.565, "bond_order": 0.62, "charge": -0.13}, {"atoms": "Si2–O1", "group": "OH", "length_ang": 1.69, "bond_order": 0.7, "charge": -0.91, "hydrogen_bonds_accepted": 0, "angle_from_the_leaving_atom": 130}, {"atoms": "Si2–Si4", "group": "SiH(Si)(Si)", "length_ang": 2.357, "bond_order": 0.89, "charge": -0.05, "angle_from_the_leaving_atom": 115}, {"atoms": "Si2–Si11", "group": "SiH(Si)(Si)", "length_ang": 2.421, "bond_order": 0.8, "charge": -0.05, "angle_from_the_leaving_atom": 86}, {"atoms": "Si2–O13", "group": "O(Cl)", "length_ang": 1.785, "bond_order": 0.5, "charge": -0.64, "hydrogen_bonds_accepted": 2, "angle_from_the_leaving_atom": 65}], "other_changing_bonds": [{"atoms": "H3–O13", "length_ang": 1.813, "bond_order": 0.15}, {"atoms": "O13–Cl14", "length_ang": 1.946, "bond_order": 0.75}]}, {"point": "the products' complex", "molecules": "Si₁₀H₁₆O₂ + Cl⁻ + 3 H₂O", "free_energy_at_25_C_kJ_per_mol": {"ωB97M-V": -403.8, "PBE0-D3(BJ)": -400.1, "r²SCAN-D4": -404.0, "LC-ωPBE-D3(BJ)": -402.0, "ωB97M-V in C-PCM": -411.2}, "energy_without_thermal_terms_by_ωB97M-V_kJ_per_mol": -485.6, "centre": "Si2", "centre's_charge": 1.11, "centre's_neighbours": [{"atoms": "Si2–H3", "group": "H(O), which leaves", "length_ang": 2.301, "bond_order": 0, "charge": 0.38}, {"atoms": "Si2–O1", "group": "OH", "length_ang": 1.653, "bond_order": 0.78, "charge": -0.92, "hydrogen_bonds_accepted": 0}, {"atoms": "Si2–Si4", "group": "SiH(Si)(Si)", "length_ang": 2.345, "bond_order": 0.93, "charge": -0.02}, {"atoms": "Si2–Si11", "group": "SiH(Si)(Si)", "length_ang": 2.359, "bond_order": 0.9, "charge": -0.06}, {"atoms": "Si2–O13", "group": "OH", "length_ang": 1.66, "bond_order": 0.76, "charge": -0.9, "hydrogen_bonds_accepted": 1}]}], "barrier": {"at_25_C_kJ_per_mol": {"ωB97M-V": 65.4, "PBE0-D3(BJ)": 50.2, "r²SCAN-D4": 30.9, "LC-ωPBE-D3(BJ)": 91.9, "ωB97M-V in C-PCM": 66.5}, "range_over_the_methods_kJ_per_mol": 61.0, "that_range_as_percent_of_ωB97M-V's_barrier": 93, "by_ωB97M-V_it_runs": "from the separate reactants to saddle 2", "its_parts_by_ωB97M-V_kJ_per_mol": {"energy_in_a_vacuum": -71.5, "the_continuum": 76.4, "zero_point_energy": 3.2, "thermal_enthalpy": 1.3, "minus_T_times_entropy": 56.0}, "the_same_rise_by_the_structures'_B3LYP-D4_kJ_per_mol": 53.8}, "rates": [{"celsius": 25, "barrier_by_ωB97M-V_kJ_per_mol": 65.4, "log10_of_the_rate_per_second_with_1_mol_per_L_of_etchant": {"ωB97M-V": 1.3, "PBE0-D3(BJ)": 4.0, "r²SCAN-D4": 7.4, "LC-ωPBE-D3(BJ)": -3.3, "ωB97M-V in C-PCM": 1.1}, "log10_of_the_dilute_rate_constant_from_the_separate_reactants_by_ωB97M-V_L_per_mol_s": 1.3}, {"celsius": 80, "barrier_by_ωB97M-V_kJ_per_mol": 75.8, "log10_of_the_rate_per_second_with_1_mol_per_L_of_etchant": {"ωB97M-V": 1.6, "PBE0-D3(BJ)": 3.9, "r²SCAN-D4": 6.6, "LC-ωPBE-D3(BJ)": -2.3, "ωB97M-V in C-PCM": 1.5}}], "net_reaction": {"about": "That bond's reaction with the neutral reagent, between separate molecules in the continuum with no explicit water, each at 1 mol/L but for water, which is pure. The path's own products may differ from these, as by taking up water. Against eight measured equilibria, ωB97M-V's net reactions are 28 kJ/mol (109%) too favourable for the four in which HF replaces a borate's OH, and 6 (47%) off on average for the rest.", "smiles": "OCl + O[SiH]1[SiH]2[SiH2][SiH]3[SiH2][SiH]([SiH2]2)[SiH2][SiH]1[SiH2]3 >> Cl + O[Si]1(O)[SiH]2[SiH2][SiH]3[SiH2][SiH]([SiH2]2)[SiH2][SiH]1[SiH2]3", "free_energy_at_25_C_kJ_per_mol": {"ωB97M-V": -347.6, "PBE0-D3(BJ)": -341.4, "r²SCAN-D4": -346.5, "LC-ωPBE-D3(BJ)": -352.2, "CCSD(T)": -351.3, "ωB97M-V in C-PCM": -348.0}, "energy_without_thermal_terms_by_ωB97M-V_kJ_per_mol": -354.5}, "other_saddles_or_held_points": {"about": "These are the structures' own B3LYP-D4 energies, with no thermal terms, above the reactants' complex. None is on the paths above.", "list": [{"between": ["the reactants' complex", "a side reaction's product"], "is_a_saddle": true, "energy_kJ_per_mol": 29.1, "changing_bonds_ang": ["Si–Si 2.36", "Si–O 2.32", "Si–O 2.98"]}, {"between": ["the reactants' complex", "the products' complex"], "is_a_saddle": true, "energy_kJ_per_mol": 77.4, "changing_bonds_ang": ["Si–H 1.59", "Si–O 2.91", "H–O 1.34", "O–Cl 2.02"]}, {"between": ["the products' complex", "a side reaction's product"], "is_a_saddle": true, "energy_kJ_per_mol": 84.3, "changing_bonds_ang": ["Si–H 1.50", "Si–Si 3.39", "H–O 2.28"]}]}, "starts_in_the_search": 8941, "series": ["Si–H on cages cut from silicon, in which what changes is the site", "Si(OH)–H on an edge of a ten-atom cage cut from silicon and capped with H, as on a (100) face with each etchant"], "structures_ang": {"the separate cluster": ["O -1.976 -3.058 0.695", "Si -0.884 -2.355 -0.363", "Si 1.015 -1.841 0.912", "Si 2.613 -0.806 -0.463", "Si 1.733 1.164 -1.385", "Si 1.101 2.618 0.346", "Si -0.516 1.591 1.704", "Si 0.389 -0.368 2.629", "Si -2.395 1.059 0.401", "Si -1.772 -0.402 -1.326", "Si -0.151 0.630 -2.676", "H -2.850 -3.300 0.350", "H -0.534 -3.320 -1.445", "H 1.585 -3.091 1.494", "H 3.022 -1.736 -1.552", "H 3.824 -0.490 0.345", "H 2.763 1.818 -2.243", "H 0.550 3.876 -0.231", "H 2.293 2.974 1.164", "H -0.912 2.523 2.800", "H 1.577 -0.027 3.460", "H -0.615 -1.022 3.514", "H -2.979 2.306 -0.166", "H -3.434 0.418 1.254", "H -2.968 -0.747 -2.151", "H -0.719 1.867 -3.280", "H 0.240 -0.282 -3.787"], "the reactants' complex": ["O -2.192 1.421 -0.896", "Si -0.591 1.553 -1.303", "H -0.486 2.756 -2.174", "Si 0.192 -0.314 -2.502", "Si 2.448 0.006 -3.075", "Si 3.747 0.243 -1.135", "Si 3.503 -1.643 0.242", "Si 1.242 -1.939 0.809", "Si 0.080 -2.266 -1.204", "Si 0.535 -0.031 1.981", "Si 0.740 1.863 0.612", "Si 2.996 2.138 0.025", "O -3.083 -0.565 0.459", "Cl -4.474 -1.051 -0.394", "O -3.242 3.164 1.075", "O -3.804 0.867 2.592", "O -2.430 -2.750 1.902", "H -2.511 0.606 -0.362", "H -0.611 -0.496 -3.748", "H 2.600 1.222 -3.922", "H 2.928 -1.161 -3.867", "H 5.181 0.414 -1.509", "H 4.008 -2.852 -0.467", "H 4.324 -1.463 1.473", "H 1.109 -3.148 1.674", "H 0.740 -3.380 -1.944", "H -1.331 -2.665 -0.961", "H 1.395 0.121 3.189", "H -0.869 -0.174 2.444", "H 0.274 3.067 1.362", "H 3.815 2.338 1.254", "H 3.159 3.348 -0.829", "H -2.866 2.673 0.315", "H -3.491 2.443 1.695", "H -3.578 0.287 1.808", "H -4.746 0.716 2.757", "H -2.630 -1.949 1.348", "H -2.083 -3.400 1.275"], "saddle 1": ["O -0.806 -1.403 3.273", "Si -0.630 -0.036 2.173", "H -1.367 0.823 3.132", "Si 1.722 0.034 1.971", "Si 2.537 -2.168 1.828", "Si 1.601 -3.265 -0.027", "Si 2.244 -2.127 -1.976", "Si 1.436 0.075 -1.885", "Si 2.411 1.090 -0.006", "Si -0.904 -0.079 -1.799", "Si -1.544 -1.050 0.234", "Si -0.744 -3.260 0.121", "O -0.721 1.669 1.006", "Cl -0.275 3.070 1.891", "O -2.951 3.914 -1.789", "O -3.277 2.404 0.463", "O -0.177 3.784 -1.502", "H -0.415 -2.254 3.034", "H 2.404 0.677 3.137", "H 2.199 -2.938 3.061", "H 4.023 -2.186 1.696", "H 2.095 -4.673 -0.083", "H 3.731 -2.132 -2.091", "H 1.703 -2.829 -3.175", "H 1.858 0.796 -3.123", "H 3.889 0.942 -0.164", "H 2.135 2.551 0.002", "H -1.552 1.235 -2.036", "H -1.322 -0.970 -2.923", "H -3.038 -1.109 0.300", "H -1.150 -4.033 1.331", "H -1.310 -3.967 -1.063", "H -3.227 3.386 -2.553", "H -3.139 3.340 -1.003", "H -2.360 2.070 0.654", "H -3.817 1.612 0.324", "H -0.116 3.152 -0.768", "H -1.146 3.855 -1.665"], "intermediate 1": ["O -1.288 -0.790 1.913", "Si -1.443 0.280 0.480", "H -2.929 0.359 0.598", "Si -0.040 -1.174 -0.776", "Si 1.140 -0.060 -2.468", "Si 2.352 1.727 -1.546", "Si 3.915 0.845 -0.032", "Si 2.791 -0.302 1.680", "Si 1.585 -2.049 0.675", "Si 1.414 1.239 2.795", "Si -0.193 2.101 1.316", "Si 0.984 3.228 -0.371", "O -1.661 1.094 -1.272", "Cl -2.713 2.457 -1.343", "O -4.066 -2.629 -0.924", "O -2.374 -3.181 1.269", "O -3.025 -0.755 -2.768", "H -1.781 -0.469 2.684", "H -0.782 -2.316 -1.387", "H 0.253 0.422 -3.562", "H 2.129 -0.986 -3.097", "H 3.084 2.454 -2.628", "H 4.847 -0.081 -0.739", "H 4.739 1.947 0.544", "H 3.798 -0.864 2.630", "H 2.565 -2.880 -0.088", "H 0.991 -2.935 1.713", "H 2.291 2.322 3.331", "H 0.771 0.589 3.973", "H -1.018 3.095 2.071", "H 0.077 3.936 -1.315", "H 1.872 4.268 0.230", "H -3.647 -1.967 -1.516", "H -3.434 -2.774 -0.186", "H -1.975 -2.323 1.577", "H -2.928 -3.480 2.005", "H -3.766 -0.297 -3.192", "H -2.535 -0.053 -2.272"], "saddle 2": ["O -1.485 -2.484 0.794", "Si -0.401 -1.505 -0.056", "H -0.092 -1.423 -1.588", "Si 1.147 -0.391 1.329", "Si 2.094 1.487 0.287", "Si 0.439 3.061 -0.243", "Si -0.576 3.766 1.752", "Si -1.548 1.932 2.850", "Si 0.116 0.342 3.306", "Si -3.154 0.969 1.439", "Si -2.079 0.184 -0.495", "Si -1.169 2.038 -1.607", "O 0.639 -2.814 -0.682", "Cl 1.220 -4.264 0.479", "O 3.035 -2.055 -1.821", "O 1.892 -0.265 -3.619", "O -0.044 -4.233 -2.981", "H -1.137 -3.355 1.045", "H 2.275 -1.290 1.721", "H 2.830 1.091 -0.945", "H 3.085 2.116 1.208", "H 1.051 4.236 -0.933", "H -1.621 4.788 1.458", "H 0.439 4.408 2.635", "H -2.172 2.394 4.126", "H 1.128 0.943 4.223", "H -0.492 -0.814 4.025", "H -4.210 1.979 1.134", "H -3.822 -0.157 2.154", "H -3.126 -0.393 -1.399", "H -2.220 3.031 -1.972", "H -0.520 1.605 -2.880", "H 2.203 -2.366 -1.392", "H 3.394 -2.838 -2.265", "H 1.012 -0.121 -3.240", "H 2.319 -0.902 -2.999", "H -0.614 -4.961 -2.692", "H 0.162 -3.738 -2.156"], "the products' complex": ["O -2.240 1.214 0.084", "Si -0.653 0.908 -0.258", "H 0.674 2.646 0.461", "Si -0.586 -0.127 -2.362", "Si 1.661 -0.558 -2.884", "Si 2.618 -1.940 -1.245", "Si 1.422 -3.958 -1.164", "Si -0.823 -3.540 -0.620", "Si -1.765 -2.152 -2.262", "Si -0.917 -2.487 1.475", "Si 0.281 -0.472 1.411", "Si 2.518 -0.906 0.860", "O 0.236 2.306 -0.371", "Cl -1.265 4.818 2.812", "O -1.320 4.716 -0.392", "O -2.653 2.031 2.609", "O 1.259 3.218 1.912", "H -2.440 1.514 1.014", "H -1.187 0.764 -3.399", "H 1.759 -1.231 -4.209", "H 2.417 0.723 -2.970", "H 4.041 -2.219 -1.600", "H 1.502 -4.644 -2.484", "H 2.027 -4.861 -0.145", "H -1.571 -4.831 -0.568", "H -3.196 -1.891 -1.940", "H -1.715 -2.842 -3.581", "H -2.337 -2.218 1.839", "H -0.351 -3.398 2.509", "H 0.202 0.194 2.745", "H 3.289 0.369 0.832", "H 3.150 -1.795 1.874", "H -0.809 3.892 -0.528", "H -1.352 4.800 0.586", "H -2.168 1.438 3.204", "H -2.211 2.910 2.715", "H 0.513 3.767 2.258", "H 1.991 3.842 1.784"]}, "run_times": ["search by a learned potential (OrbMol-v2) plus a model of solvation (38 atoms): 758 s on 32 vCPUs (AMD EPYC).", "convergence of saddles, with the descents to their ends, by B3LYP-D4 in C-PCM water, in PySCF, 3 runs (38 atoms): 2,586 to 11,136 s each on 32 vCPUs (AMD EPYC).", "relaxation of the lowest candidates by B3LYP-D4 in C-PCM water, in PySCF, 3 runs (38 atoms): 1,236 to 2,355 s each on 32 vCPUs (AMD EPYC).", "vibrations by B3LYP-D4 in C-PCM water, in PySCF, 12 runs (27 to 38 atoms): 805 to 3,070 s each on 32 vCPUs (AMD EPYC, Intel Xeon).", "def2-TZVPD single points in PySCF, in four functionals in SMD water, and in ωB97M-V also in C-PCM and a vacuum, 7 runs (38 atoms): 757 to 1,627 s each on 16 vCPUs (AMD EPYC, Intel Xeon).", "search by a learned potential (OrbMol-v2) plus a model of solvation, 3 runs (11 to 28 atoms): 56 to 164 s each on 16 vCPUs (AMD EPYC).", "relaxation of the lowest candidates by B3LYP-D4 in C-PCM water, in PySCF, 2 runs (27 to 28 atoms): 231 to 405 s each on 16 vCPUs (AMD EPYC).", "relaxation of the lowest candidates by B3LYP-D4 in C-PCM water, in PySCF, 3 runs (2 to 11 atoms): 16 to 142 s each on 4 vCPUs (AMD EPYC, Intel Xeon).", "vibrations by B3LYP-D4 in C-PCM water, in PySCF, 3 runs (2 to 11 atoms): 7 to 135 s each on 4 vCPUs (AMD EPYC).", "search by a learned potential (OrbMol-v2) plus a model of solvation, 2 runs (2 to 3 atoms): 9 to 51 s each on 4 vCPUs (AMD EPYC).", "def2-TZVPD single points in PySCF, in four functionals in SMD water, and in ωB97M-V also in C-PCM and a vacuum, 2 runs (27 to 28 atoms): 688 to 810 s each on 8 vCPUs (AMD EPYC, Intel Xeon).", "def2-TZVPD single points in PySCF, in four functionals in SMD water, and in ωB97M-V also in C-PCM and a vacuum, 3 runs (2 to 11 atoms): 9 to 129 s each on 4 vCPUs (AMD EPYC)."]}